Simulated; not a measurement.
{"formula": "HgCrO4", "space_group": "Cmcm", "property": "refractive index and optical absorption", "method": {"name": "r²SCAN by independent particles, moved to HSE06's gap, without excitons, local fields, phonons or spin–orbit coupling", "program": "dft", "known_error": "In our tests on 54 crystals with direct gaps over 1.2 eV, it missed the refractive index measured below the gap by 3% on average, while Abbe numbers were about a quarter too high, and absorption near the edge was often only half the measured."}, "notes": ["If p, d or f levels of Hg form a band edge, spin–orbit coupling mixes them, which can brighten a weak or forbidden transition, though not one that parity forbids, and can shrink the spread between polarisations.", "The chromate ion also absorbs light below this gap, by an excitation within the ion, so the gap is no edge of absorption. The onsets and the Abbe number are then too high, and the index too low.", "The onsets share the error of HSE06's gap. We have no test on chromates, and in our tests on 35 oxides of other early transition metals with wide gaps, HSE06 lay 1.0 eV above the measured edge of absorption on average.", "Coordinates of k are in the reciprocal axes of the conventional cell.", "The remaining notes are on the crystal's structure and ground state.", "The gap in r²SCAN is typically 20 to 30% too narrow, by our tests."], "structure": {"cell": {"a": 5.734, "b": 8.803, "c": 7.135}, "sites": [["Hg", "4a", 0, 0, 0], ["Cr", "4c", 0, 0.3624, 0.25], ["O", "8f", 0, 0.2583, 0.0637], ["O", "8g", 0.2403, 0.4716, 0.25]], "relaxed_in": "r²SCAN", "starting_structure": "a calculated one from the Materials Project"}, "values": {"refractive_index_at_long_wavelengths": 2.23, "electronic_permittivity": 4.95, "refractive_index_at_589_nm": 2.36, "refractive_index_at_589_nm_by_polarisation": {"along a": 2.39, "along b": 2.34, "along c": 2.34}, "birefringence_at_long_wavelengths": 0.034, "birefringence_at_589_nm": 0.049, "abbe_number": null, "onset_of_direct_absorption_at_1_per_μm_eV": 3.13, "onset_above_band_gap_eV": 0.4, "onset_of_direct_absorption_at_10_per_μm_eV": 3.61, "direct_absorption_at_589_nm_per_μm": 0, "efficiency_of_an_ideal_solar_cell_0.5_μm_thick_by_direct_absorption_percent": 3.2}, "ground_state": {"method": "r²SCAN", "program": "dft", "energy_above_hull_meV_per_atom": 0, "magnetic_order": "none"}, "notes_on_the_results": {"notes": ["Every transition is moved up by 0.98 eV, which makes the least direct gap 2.74 eV, as in HSE06. That is also its band gap.", "The transition across r²SCAN's least direct gap, at the zone-boundary point k = (0, 1, 0), is forbidden or nearly so: its Kane energy 2|p|²/m is under 0.01 eV. The first transition at that point whose mean Kane energy is 1 eV or more lies 2.50 eV higher.", "Direct absorption that is under 1 per μm, but can still matter in a thick piece, begins at the least direct gap of 2.74 eV.", "Some polarisation reaches 1 per μm at 3.12 eV, and at 3.20 eV all of them do, a spread of 0.08 eV. By axis, it is first reached at 3.19 eV along a, 3.12 eV along b and 3.20 eV along c.", "Up to 10 eV, the mean ε₂, smoothed, has peaks of 5.6 at 4.1 eV, 6.7 at 6.0 eV, 6.6 at 6.6 eV and 6.4 at 7.5 eV.", "The mean index rises by 0.1191 from 656 to 486 nm, for an Abbe number of 11.4, which doesn't count, since the crystal absorbs at or near those wavelengths.", "Sunlight (AM1.5G) offers 3.7 mA/cm² above the band gap of 2.74 eV, of which a film 500 nm thick on a mirror, with no reflection at its front, absorbs 1.5. With only the radiative loss of a perfect absorber with that gap, a film's efficiency would be 3.2%."]}, "run_times": {"this_property": ["HSE06 single point (12 atoms, 64 k-points): 50 s on 16 vCPUs (Intel Xeon).", "r²SCAN single point with independent-particle optics, 2 runs (12 atoms, 96 k-points): 11 s (1 k-point for the optics, 28 empty bands) and 2.6 min (49 empty bands) on 4 vCPUs (AMD EPYC).", "Together these used 25 vCPU-minutes."]}}